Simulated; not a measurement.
{"formula": "Sr4InP", "space_group": "P4/mmm", "property": "magnetic ground state among collinear orders", "method": {"name": "r²SCAN", "program": "dft", "known_error": "On metals with no moment on V to Ni or in an f shell in our tests, it told rightly whether a magnet has a net moment or is an antiferromagnet in 4 of 7, gave moments to 7 of 18 that have no magnetic order, and made weak magnets' moments several times too large. Its competing phases and elements may have used any of our builds. Put on one zero, their energies agreed within 0.13 meV per atom in nine of ten, but about one magnetic run in fifty ended in another state."}, "notes": ["The moments are spins alone, and a site's is that within a sphere whose radius is about 0.4 of its atom's shortest bond.", "The polarisation is averaged over about 0.1 eV."], "caution": "Some of these results are doubtful; see the notes after them.", "structure": {"cell": {"a": 5.483, "c": 7.632}, "sites": [["Sr", "4i", 0, 0.5, 0.2594], ["In", "1a", 0, 0, 0], ["P", "1d", 0.5, 0.5, 0.5]], "relaxed_in": "r²SCAN", "starting_structure": "a calculated one from the Open Quantum Materials Database"}, "values": {"magnetic_order": "ferrimagnetic", "kind_of_order_is_decided_in_this_method": true, "net_moment_μB_per_formula_unit": 0.02, "magnetisation_T": 0.001, "site_moments_μB": {"In": -0.11}, "spin_polarisation_at_fermi_level_percent": 74, "list_of_orders": [{"order": "weak moments", "energy_meV_per_magnetic_atom": 0}, {"order": "no moments", "energy_meV_per_magnetic_atom": 7.9}]}, "ground_state": {"method": "r²SCAN", "program": "dft", "energy_above_hull_meV_per_atom": 76}, "notes_on_the_results": {"notes": ["By their coarse meshes of k-points, the list's energies can be several meV off.", "The sites' moments are largely cancelled by an opposed spin that is spread over the other atoms and between them. DFT often gives a metal weak moments that the real one lacks, so this one's may not be real.", "This is the lowest state found from two collinear starts. The list's distances and energies, per In, are from rougher runs with fewer k-points, on the structure relaxed from parallel spins. With the two compared states relaxed and with the full k-points, the best other state whose large spins aren't parallel, which has no moments, lies 5.8 meV per In higher."]}}